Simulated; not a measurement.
{"formula": "SnO2", "space_group": "P4_2/mnm", "property": "point defect", "of": {"defect": "Ni on Sn's site"}, "method": {"name": "r²SCAN supercell at one k-point, searched from several starting structures in PBEsol, relaxed in VASP, given its energies by single points in our DFT code, corrected for its size, and set against HSE06's band edges", "program": "VASP 6.6.1 for the supercells' structures, with our DFT code for their energies, our DFT code for the band edges and the permittivity, and pydefect 0.10.1 for the correction", "known_error": "Twenty-nine levels of Ti to Cu, nearly all in tetrahedral semiconductors, were 0.2 eV from measured ones on average, but both in gaps of over 3.5 eV were 0.8 too high; formation energies were 0.5 eV off for Schottky and Frenkel pairs, nearly all in halides, and a like calculation of neutral oxygen vacancies was 0.8 eV off. All those tests but the oxygen vacancies' had VASP's energies for the supercells, and not our DFT code's. The cells weren't relaxed again in our DFT code, which would usually change the energies only slightly. A capture's relaxation and emission peak are more sensitive to that."}, "notes": ["Charges from +2 to −4 were calculated, in a supercell of 72 atoms whose images lie 9.5 Å apart. There, at one mean-value k-point, away from Γ, VASP relaxed 32 defect structures with PBEsol, and then, with r²SCAN, the best at each charge that the defect held. A relaxation stops, often at its first step in the second functional, once it is predicted to gain under 4 meV more in the first or 8 meV in the second, and that gain is counted. One that runs out of steps may have up to 50 meV left. The size correction (after Kumagai and Oba) uses a static permittivity of 9.6 to 11.9 by axis.", "O₂ is taken as no richer than at 1000 K and 1 bar, and all else is at 0 K.", "The remaining notes are on the crystal's structure and ground state.", "The gap of an oxide of Zn, Cd, In or tetravalent Sn in r²SCAN is often half the real one."], "caution": "Some of these results are doubtful; see the notes after them.", "values": {"host_band_gap_eV": 2.84, "stable_charges": [2, 0, -1, -2], "transition_levels": [{"charges": "+2/0", "above_valence_band_eV": 0.27, "below_conduction_band_eV": 2.57}, {"charges": "0/-1", "above_valence_band_eV": 2.03, "below_conduction_band_eV": 0.82}, {"charges": "-1/-2", "above_valence_band_eV": 2.5, "below_conduction_band_eV": 0.34}], "formation_energy_with_fermi_level_at_valence_band_top_eV": {"+2": 1.59, "+1": 2.27, "0": 2.12, "-1": 4.15, "-2": 6.65}, "formation_energy_with_fermi_level_in_mid_gap_eV": 2.12, "growth_for_these_energies": {"favours_the_defect": "most", "chemical_potentials_from_elements_at_0_K_eV": {"Ni": -1.24, "Sn": -3.41}, "in_equilibrium_with": ["O₂ gas at 1000 K and 1 bar", "solid NiO from the Materials Project"]}, "unpaired_electrons": {"+2": 0, "0": 0, "-1": 1, "-2": 2}, "capture_of_a_carrier": {"charge_before": -1, "captures": "hole", "zero_phonon_line_eV": 2.03, "relaxation_energy_eV": 0.66, "mean_phonon_energy_meV": 64, "huang_rhys_factor": 10.3, "classical_barrier_to_nonradiative_capture_eV": 0.71, "emission_peak_if_radiative_eV": 1.37, "emission_width_at_300_K_eV": 0.52}}, "structure": {"cell": {"a": 4.76, "c": 3.201}, "sites": [["Sn", "2a", 0, 0, 0], ["O", "4f", 0.3059, 0.3059, 0]], "relaxed_in": "r²SCAN", "starting_structure": "a calculated one from the Materials Project"}, "ground_state": {"method": "r²SCAN", "program": "our DFT code", "energy_above_hull_meV_per_atom": 0, "magnetic_order": "none"}, "notes_on_the_results": {"notes": ["Aligned by the mean electrostatic potential, HSE06's valence-band top lies 0.90 eV below r²SCAN's, and its conduction-band bottom 0.15 eV above r²SCAN's, whose gap is 1.80 eV with the supercell's settings. These values leave out spin–orbit coupling, which hardly changes the ground state's gap. Unless it is said below, a deep level stays put while those edges move, so its depth changes by that edge's shift.", "The formation energies and levels are from single points in our DFT code with r²SCAN, at the same k-point, on the structures that VASP relaxed: the perfect cell's and the defect's at charges of +2, +1, 0, −1 and −2. The elements' energies are our DFT code's too, as the chemical potentials are. The structures, the spins, the orbitals that decide which states count and the relaxation that follows a capture are VASP's. So are r²SCAN's own gap and band edges above, and the energy by which the perfect crystal traps a carrier, which therefore compares only roughly with the energies here.", "The level (+2/0) takes more than one electron at once (negative U), and there the charge +1 lies 0.42 eV higher.", "At a charge of −2, with two unpaired electrons and 85% of the atoms' spin on one Ni, it has 6 O at 2.05 to 2.08 Å, where Sn had 6 O at 2.06 Å. At a charge of −1, with one unpaired electron and 76% of the atoms' spin on one Ni, it has 6 O at 1.93 to 2.05 Å, where Sn had 6 O at 2.06 Å. At a charge of 0, it has 6 O at 1.93 Å, where Sn had 6 O at 2.06 Å. At a charge of +2, it has 6 O at 1.83 to 1.94 Å, where Sn had 6 O at 2.06 Å, and one O atom has moved 1.0 Å off its site.", "At a charge of −1 the defect can capture a hole from the valence-band top, which frees 2.03 eV. The atoms then move, by 1.3 amu^½ Å in mass-weighted distance, and give 0.66 eV to phonons, so the emission peaks at 1.37 eV. Of that relaxation, 0.27 eV is the correction for the cell's size, mostly for the ions' polarisation beyond it. The motion and its forces are only those within the cell. By the forces that set off that motion, the phonons' mean energy is 64 meV, and so the Huang–Rhys factor is 10. That makes the band 0.48 eV wide at half its height in the cold, and 0.52 eV at 300 K. The two states' parabolas cross 0.71 eV up, which is the classical barrier to capture without light. Any error in HSE06's gap passes into these energies. Stiff modes rule the phonons' mean energy, so the Huang–Rhys factor is a lower bound. This isn't the light of a transition within Ni's own d or f shells, which wasn't calculated. The hole is taken from its band's edge, though by this method it first traps itself in this crystal, by 0.19 eV, which would lower the zero-phonon line by as much. In our tests in GaN, this method's emission peaks were 0.15 to 0.9 eV too low.", "Where Ni has a partly filled d or f shell, its levels are less sure, since r²SCAN misplaces such a shell. That near the valence-band top, and at so high a charge, (+2/0) may not lie in the gap at all, given the error of the correction for the cell's size.", "The level (+2/0) lies inside r²SCAN's own valence band, and would leave the gap if it moved with that edge to HSE06's. By this method, the last hole at a charge of +2 is bound hardly more deeply, if at all, than one that traps itself in the perfect crystal, which gains 0.19 eV with its self-interaction avoided. So it may belong or pass to the host, and that charge may not be stable. Only the nearest neighbours are listed, so longer bonds may be left out. HSE06 often makes so wide a gap too narrow, by a few tenths of an eV or, in the widest, by over 2 eV, so levels may lie further from one edge or both than is given, and one just inside the true gap may be missed. The edges' error also passes into the formation energies of charged states, and of those with a shallow or localised carrier.", "The remaining notes are on the crystal's structure and ground state.", "The crystal's relaxation began in space group Pnnm with 6 atoms in the primitive cell, and ended within 0.03 Å of the higher symmetry of space group P4_2/mnm."]}, "run_times": {"this_property": ["Our DFT code, r²SCAN single point, 7 runs: from 5 s (6 atoms, 175 k-points) to 76 s (72 atoms, 1 k-point, spin-polarised, charged cell) on 4 vCPUs, summing to 4.7 min.", "Our DFT code, HSE06 single point (6 atoms, 175 k-points): 10 s on 16 vCPUs (AMD EPYC).", "Our DFT code, r²SCAN single point with band energies (6 atoms, 250 k-points, bands at 4 k-points): 5 s on 4 vCPUs (AMD EPYC).", "Our DFT code, r²SCAN DFPT Γ-point phonons, permittivity and Born charges with their ground state (6 atoms, 192 k-points, further k-points of its own for the field's response): 42 s on 4 vCPUs (AMD EPYC).", "pydefect, finite-size charge corrections, 36 runs: 2 to 3 s each on 4 vCPUs, summing to 77 s.", "Its runs, timed or not, include those on the perfect crystal, and any on an element, but not those behind its hull of competing phases."]}}